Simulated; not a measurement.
{"formula": "HfZr2IrAu2Al3", "space_group": "Amm2", "property": "relaxed structure and formation energy", "method": {"name": "r²SCAN", "program": "our DFT code", "known_error": "On alloys and other crystals with few anions or none in our tests, it missed measured formation enthalpies by 0.05 eV per atom and volumes by 1.5% on average. Its competing phases and elements may have used any of our builds. Put on one zero, their energies agreed within 0.13 meV per atom in nine of ten, but about one magnetic run in fifty ended in another state."}, "notes": ["A learned potential took the relaxation's first steps, and DFT finished it. No distortion of lower symmetry was looked for, except any that an order of spins or orbitals brings, so the crystal may be unstable against one.", "The values with spin–orbit coupling rest on a further run, with no atom moved. All the others leave it out. In our tests on six compounds, our DFT code and VASP differed by 0.01 eV per atom on average in the coupling's effect on the formation energy.", "The hull is built from a list of measured and predicted phases of these elements, in the same method. Most of those were relaxed by a learned potential and then loosely by DFT, which in a few left the potential's cell as it was.", "In our tests the cohesive energies of 22 transition metals missed by 0.4 eV per atom on average, and a compound carries its elements' errors in proportion.", "The states at the Fermi level are averaged over about 0.1 eV.", "A label such as Al1 counts that element's sites, in the structure's order.", "Our list of phases has no other structure of this formula, so none was compared."], "values": {"formation_energy_eV_per_atom": -0.847, "energy_above_hull_meV_per_atom": 0, "cohesive_energy_eV_per_atom": 5.57, "band_gap_eV": 0.0, "states_at_fermi_level_per_eV_per_atom": 0.44, "unenhanced_sommerfeld_coefficient_mJ_per_K2_per_mol_of_atoms": 1.03, "density_g_per_cm3": 10.53, "volume_Å3_per_atom": 18.01, "magnetic_order": "none", "formation_energy_with_spin_orbit_eV_per_atom": -0.88, "band_gap_with_spin_orbit_eV": 0.0, "states_at_fermi_level_with_spin_orbit_per_eV_per_atom": 0.46, "dimensions_of_bonding": 3, "is_polar": true, "nearest_neighbours_Å": {"Au–Al": 2.61, "Ir–Al": 2.61, "Hf–Ir": 2.72, "Zr–Ir": 2.77}, "neighbours": {"Hf": "1 Ir at 2.72 Å, 4 Au at 2.88 Å, 6 Al at 3.16 Å and 4 Zr (2 at 3.52 and 2 at 3.55 Å)", "Zr": "1 Ir at 2.77 Å, 4 Au at 2.91 Å, 6 Al (2 at 3.13, 2 at 3.15 and 2 at 3.16 Å), 2 Hf at 3.52 and 3.55 Å and 2 Zr at 3.55 Å", "Ir": "6 Al (4 at 2.61 and 2 at 2.63 Å), 1 Hf at 2.72 Å and 2 Zr at 2.77 Å", "Au": "3 Al (1 at 2.61, 1 at 2.62 and 1 at 2.63 Å), 2 Hf at 2.88 Å and 4 Zr at 2.91 Å", "Al1": "2 Au at 2.61 Å, 2 Ir at 2.63 Å, 2 Al at 2.80 Å, 4 Zr at 3.15 Å and 2 Hf at 3.16 Å", "Al2": "2 Ir at 2.61 Å, 2 Au at 2.62 and 2.63 Å, 2 Al at 2.80 Å, 4 Zr (2 at 3.13 and 2 at 3.16 Å) and 2 Hf at 3.16 Å"}, "shortest_distances_of_other_pairs_Å": {"Au–Au": 3.83}, "lowest_mixture_of_other_formulas": [{"formula": "Zr3IrAu2Al3", "space_group": "P-62m", "share_of_atoms": 0.667, "formation_energy_eV_per_atom": -0.862, "structure_is_from": "OQMD"}, {"formula": "Hf3IrAu2Al3", "space_group": "P-62m", "share_of_atoms": 0.333, "formation_energy_eV_per_atom": -0.813, "structure_is_from": "OQMD"}], "energy_above_that_mixture_meV_per_atom": -1}, "structure": {"cell": {"a": 4.117, "b": 11.634, "c": 6.768}, "sites": [["Hf", "2a", 0, 0, 0], ["Zr", "4d", 0, 0.2045, 0.3894], ["Ir", "2a", 0, 0, 0.5978], ["Au", "4e", 0.5, 0.1648, 0.093], ["Al", "2b", 0.5, 0, 0.3549], ["Al", "4e", 0.5, 0.1205, 0.7135]], "relaxed_in": "r²SCAN", "before_relaxation": {"source": "a calculated one from the Open Quantum Materials Database", "space_group": "Amm2", "cell": {"a": 4.125, "b": 11.705, "c": 6.821}, "sites": [["Hf", "2a", 0, 0, 0], ["Zr", "4d", 0, 0.2039, 0.3919], ["Ir", "2a", 0, 0, 0.6013], ["Au", "4e", 0.5, 0.1643, 0.0943], ["Al", "2b", 0.5, 0, 0.3571], ["Al", "4e", 0.5, 0.1213, 0.7152]]}}, "notes_on_the_results": {"notes": ["The formation energy is relative to hcp Hf, ω-Zr (lower in r²SCAN than its usual form), fcc Ir, fcc Au and fcc Al.", "No lower state came from starting with parallel or opposed spins."]}, "run_times": {"relaxation_and_ground_state": ["The learned potential PET-MAD, first guess at the structure, which DFT may not use (9 atoms): 15 s on 4 vCPUs (AMD EPYC).", "Our DFT code, r²SCAN single point, 7 runs (9 atoms): from 13 s (224 k-points, light settings) to 41 s (540 k-points) on 4 vCPUs (AMD EPYC), summing to 2.8 min.", "Our DFT code, r²SCAN single point, 5 runs (spin-polarised, light settings): from 11 s (9 atoms, 224 k-points) to 22 s (18 atoms, 128 k-points) on 16 vCPUs (AMD EPYC), summing to 90 s.", "Our DFT code, r²SCAN relaxation (9 atoms, 240 k-points, 5 steps): 15 s on 16 vCPUs (AMD EPYC).", "Our DFT code, r²SCAN single point with band energies (9 atoms, 288 k-points, bands at 246 k-points): 14 s on 16 vCPUs (AMD EPYC).", "Our DFT code, r²SCAN single point with density of states (9 atoms, 147 k-points, 1,176-point k-mesh for the density of states): 14 s on 16 vCPUs (AMD EPYC).", "Our DFT code, r²SCAN+SOC single point with density of states (9 atoms, 147 k-points, 1,176-point k-mesh for the density of states): 36 s on 16 vCPUs (AMD EPYC).", "Together these used 57 vCPU-minutes."]}}